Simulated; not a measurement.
{"formula": "NaPu2F8", "space_group": "P-1", "property": "relaxed structure and formation energy", "method": {"name": "r²SCAN+U (U = 1 eV on Pu)", "program": "dft", "known_error": "On 18 oxides and halides of Np and Pu in our tests, each left out of the fit of its elements' energies, it missed measured formation enthalpies by 0.04 eV per atom on average, but, partly against estimated enthalpies, it put some halides 0.05 to 0.27 too low."}, "notes": ["A learned potential took the relaxation's first steps, and DFT finished it. No distortion of lower symmetry was looked for, except any that an order of spins or orbitals brings, so the crystal may be unstable against one.", "The values with spin–orbit coupling rest on a further run, with no atom moved and the spins started along c. All the others leave it out.", "The hull is built from a list of measured and predicted phases of these elements, in the same method. Most of those were relaxed by a learned potential and then loosely by DFT, which in a few left the potential's cell as it was.", "The energies of the metals with a U, and of O₂, F₂ and Cl₂, each have a shift that is fitted to measured formation enthalpies.", "The density takes Pu's mass number as 244.", "The states at the Fermi level are averaged over about 0.1 eV.", "A label such as F1 counts that element's sites, in the structure's order.", "The formation energy is relative to bcc Na, Pu's fitted energy and F₂'s fitted energy.", "The moments on plutonium are the spins alone, without the orbital moment, which opposes the spin and is usually as large or larger. The real moments on plutonium, and their order, may be quite different, or they may vanish.", "Plutonium has no stable isotope, so this crystal is radioactive.", "The formation energy isn't corrected for spin–orbit coupling.", "r²SCAN+U can choose the wrong magnetic order, or give one to a crystal that really has none."], "caution": "Some of these results are doubtful; see the notes after them.", "values": {"formation_energy_eV_per_atom": -3.866, "energy_above_hull_meV_per_atom": 15, "band_gap_eV": 0.0, "states_at_fermi_level_per_eV_per_atom": 0.64, "unenhanced_sommerfeld_coefficient_mJ_per_K2_per_mol_of_atoms": 1.51, "density_g_per_cm3": 7.28, "volume_Å3_per_atom": 13.76, "magnetic_order": "ferromagnetic", "kind_of_order_is_decided_in_this_method": false, "net_moment_μB_per_formula_unit": 9.0, "band_gap_with_spin_orbit_eV": 0.0, "states_at_fermi_level_with_spin_orbit_per_eV_per_atom": 0.66, "dimensions_of_bonding": 3, "is_polar": false, "nearest_neighbours_Å": {"Pu–F": 2.28, "Na–F": 2.31}, "neighbours": {"Na": "6 F (2 at 2.31, 2 at 2.32 and 2 at 2.42 Å)", "Pu": "9 F at 2.28 to 2.45 Å", "F1": "2 Pu at 2.28 and 2.41 Å and 1 Na at 2.42 Å", "F2": "3 Pu (1 at 2.41, 1 at 2.42 and 1 at 2.45 Å)", "F3": "2 Pu at 2.31 and 2.35 Å and 1 Na at 2.32 Å", "F4": "2 Pu at 2.29 and 2.40 Å and 1 Na at 2.31 Å"}, "shortest_distances_of_other_pairs_Å": {"Na–Pu": 3.58, "Pu–Pu": 3.92}, "lowest_mixture_of_other_formulas": [{"formula": "PuF3", "space_group": "P6_3cm", "share_of_atoms": 0.364, "formation_energy_eV_per_atom": -4.229, "structure_is_by_analogy": true}, {"formula": "NaPu2F9", "space_group": "Cc", "share_of_atoms": 0.364, "formation_energy_eV_per_atom": -3.778, "structure_is_by_analogy": true}, {"formula": "Na2PuF6", "space_group": "P-3", "share_of_atoms": 0.273, "formation_energy_eV_per_atom": -3.555, "structure_is_by_analogy": true}], "energy_above_that_mixture_meV_per_atom": 15}, "structure": {"cell": {"a": 4.091, "b": 6.359, "c": 6.631, "alpha": 105.03, "beta": 107.71, "gamma": 101.44}, "sites": [["Na", "1a", 0, 0, 0], ["Pu", "2i", 0.272, 0.3221, 0.6772], ["F", "2i", 0.1336, 0.9303, 0.6621], ["F", "2i", 0.2027, 0.5025, 0.3932], ["F", "2i", 0.2249, 0.7996, 0.2286], ["F", "2i", 0.4418, 0.3221, 0.0567]], "relaxed_in": "r²SCAN+U (U = 1 eV on Pu)", "before_relaxation": {"source": "a calculated one from the Alexandria database", "space_group": "C2/m", "cell": {"a": 11.217, "b": 7.339, "c": 4.113, "beta": 109.3}, "sites": [["Na", "2a", 0, 0, 0], ["Pu", "4i", 0.3236, 0, 0.581], ["F", "4i", 0.2146, 0, 0.9752], ["F", "4i", 0.4419, 0, 0.195], ["F", "8j", 0.1336, 0.2008, 0.3911]]}}, "notes_on_the_results": {"notes": ["The crystal's relaxation began in space group C2/m with 11 atoms in the primitive cell, and didn't keep that symmetry.", "Through its 6 F, Na shares faces with 2 Pu, and corners with 6 Pu. Through its 9 F, Pu shares a face with 1 Na, edges with 6 Pu, and corners with 3 Na.", "No other structure of this formula was found to lie lower.", "The magnetic order is undecided, since the lowest states are too close to rank with confidence.", "Occupations of the f shells' natural orbitals, out of 1 for each spin, with U = 1 eV on Pu: Pu, majority 0.99 × 4, 0.53, 0.08, 0.07 and minority 0.06, 0.05, 0.03 × 2, 0.02 × 3. These 5f orbitals are found without spin–orbit coupling, which would mix them, so the real states are combinations of them.", "The electrons with a U may settle in several states, and this is the lowest that a search found in this cell. The orbitals with a U have less symmetry than the starting structure, and the atoms were free to follow. An order of f orbitals can distort a crystal far more here than it really does.", "Any gap is under 0.05 eV. Its Fermi level lies about 0.1 eV above a gap of about 1.5 eV, with 1 electron between them for every 11 atoms, and about 0.1 eV below a gap of about 0.8 eV, with 1 hole between them for every 11 atoms.", "The crystal comes out as a metal with its U, which suits insulators: a U favours moments, and an order of charges or orbitals that would open a gap can be missed."]}, "run_times": {"relaxation_and_ground_state": ["The learned potential PET-OMat, first guess at the structure, which DFT may not use (11 atoms): 11 s on 4 vCPUs (AMD EPYC).", "r²SCAN+U single point, 9 runs (11 atoms, spin-polarised): from 46 s (45 k-points, light settings) to 2.7 min (135 k-points, light settings) on 4 vCPUs (Intel Xeon), summing to 14 min.", "r²SCAN+U single point, 34 runs (spin-polarised): from 13 s (11 atoms, 140 k-points, light settings) to 4.1 min (11 atoms, 768 k-points) on 16 vCPUs, summing to 34 min.", "r²SCAN+U single point (44 atoms, 192 k-points, spin-polarised): 8.3 min on 32 vCPUs (Intel Xeon).", "r²SCAN+U search for the lowest filling of the orbitals, 3 runs (11 atoms, 24 k-points, spin-polarised, light settings): 29 s to 2.3 min each on 4 vCPUs (Intel Xeon), summing to 3.4 min.", "r²SCAN+U relaxation, 3 runs (11 atoms, spin-polarised): from 2.1 min (270 k-points, 2 steps) to 15 min (288 k-points, 12 steps) on 16 vCPUs (Intel Xeon), summing to 21 min.", "r²SCAN+U single point with band energies, 3 runs (11 atoms, 768 k-points, spin-polarised): from 61 s (bands at 378 k-points) to 1.9 min (bands at 91 k-points) on 16 vCPUs, summing to 4.0 min.", "r²SCAN+U single point with density of states (11 atoms, 140 k-points, 1,120-point k-mesh for the density of states, spin-polarised): 56 s on 16 vCPUs (Intel Xeon).", "r²SCAN+U+SOC single point with density of states (11 atoms, 140 k-points, 1,120-point k-mesh for the density of states): 14 min on 16 vCPUs (Intel Xeon).", "Together these used 25 vCPU-hours."]}}